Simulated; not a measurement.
{"formula": "SnGe2Si", "space_group": "I-42d", "property": "quasiparticle band gap", "method": {"name": "G₀W₀ from r²SCAN, without phonons or spin–orbit coupling, but for the values that name the coupling", "program": "dft", "known_error": "In our tests on 16 semiconductors with heavy atoms, none an oxide, G₀W₀ from r²SCAN missed the measured band gap by 0.2 eV on average without spin–orbit coupling, and by 0.13 with it."}, "notes": ["For the gap with spin–orbit coupling, each band edge is moved as the coupling moves it in r²SCAN.", "The DFT code gives the quasiparticle levels, and our own scripts extrapolate them in plane waves and k-points and interpolate them onto a denser mesh of k-points.", "Coordinates of k are in the reciprocal axes of the conventional cell."], "caution": "Some of these results are doubtful; see the notes after them.", "structure": {"cell": {"a": 5.837, "c": 11.575}, "sites": [["Sn", "4a", 0, 0, 0], ["Ge", "8d", 0.2837, 0.25, 0.125], ["Si", "4b", 0, 0, 0.5]], "relaxed_in": "r²SCAN", "starting_structure": "a calculated one from the Alexandria database"}, "values": {"band_gap_eV": 1.02, "gap_type": "indirect", "valence_top_at": "Γ", "conduction_bottom_at": "zone-boundary point k = (0.5, 0.5, 0)", "least_direct_gap_eV": 1.13, "least_direct_gap_at": "Γ", "numerical_error_eV": 0.08, "quasiparticle_weight_at_valence_top": 0.77, "quasiparticle_weight_at_conduction_bottom": 0.77, "gap_between_the_same_states_in_r²SCAN_eV": 0.67, "gap_between_the_same_states_with_bare_exchange_eV": 4.9, "band_gap_with_spin_orbit_eV": 0.93, "least_direct_gap_with_spin_orbit_eV": 1.04}, "ground_state": {"method": "r²SCAN", "program": "dft", "energy_above_hull_meV_per_atom": 38, "band_gap_eV": 0.67, "band_gap_with_spin_orbit_eV": 0.59, "magnetic_order": "none"}, "notes_on_the_results": {"notes": ["Those differ slightly, which adds to the error of any difference between the runs, and can by itself fail a check.", "On 75 k-points, with the screening and the empty bands cut off at 100 eV, G₀W₀'s gap is an unconverged 1.00 eV. Extrapolating the mesh, from 32 and 75 points, changes that by +0.05 eV. Extrapolating the basis, by runs with harder PAW files and cutoffs of up to 260 eV on a coarser mesh, and by a remainder that is fitted to higher cutoffs in small cells, changes it by −0.03 eV. The numerical error is about ±0.08 eV, mostly from the basis."]}, "run_times": {"this_property": ["G₀W₀@r²SCAN quasiparticle energies with their ground state, 2 runs (8 atoms, 494 bands, 100 eV screening cutoff): 8 s (4 k-points) and 34 s (32 k-points) on 4 vCPUs (AMD EPYC).", "G₀W₀@r²SCAN quasiparticle energies with their ground state (8 atoms, 75 k-points, 494 bands, 100 eV screening cutoff): 30 s on 16 vCPUs (AMD EPYC).", "G₀W₀@r²SCAN quasiparticle energies with their ground state, 3 runs (8 atoms, 4 k-points): from 58 s (536 bands, 105 eV screening cutoff) to 26 min (1,931 bands, 260 eV screening cutoff) on 4 vCPUs (AMD EPYC), summing to 29 min.", "r²SCAN single point with band energies (8 atoms, 147 k-points, bands at 11 k-points): 7 s on 4 vCPUs (AMD EPYC 9R45).", "r²SCAN+SOC single point with band energies (8 atoms, 75 k-points, with a search for the band edges over many further k-points): 16 s on 4 vCPUs (AMD EPYC 9R45).", "Together these used 2.2 vCPU-hours."]}}